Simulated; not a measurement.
{"material": "ZrIr₃ on GaSb(001)", "family": "metallic compounds on III–V and II–VI semiconductors", "design": {"semiconductor": "GaSb", "face": "(001)", "contact": "ZrIr3"}, "name": "ZrIr₃ on GaSb(001)", "semiconductor": "GaSb", "semiconductor_face": "(001)", "contact": "ZrIr3", "contact_structure": "relaxed from COD 1523584", "contact_space_group": "Pm-3m", "spin": "none, so any magnetic order is left out", "terminating_element": null, "segregated_element": null, "method": "Periodic cells of alternating semiconductor and contact, each with two interfaces and its own orientation of the contact, which takes the strain. The learned potential PET-MAD chose each cell's endings and arrangement. Our DFT code then relaxed all but the semiconductor's middle in r²SCAN (PAW, 480 eV). A barrier joins r²SCAN's Fermi level to the bulk's HSE06 band edges through the electrostatic potential in that middle, with spin–orbit coupling in the valence edge. It and the interface energy are means of the cell's two interfaces. The interface energy is against the bulk semiconductor and the strained contact, whose strain energy is the learned potential's, at the chemical potentials given, which are in the middle of any range that is left free, and against the pure element for any added atoms. That with no reservoir has each cell at the potentials that favour it least, of those that the two crystals allow. A relaxation has settled once its forces are under 0.12 eV/Å and the next step promises under 0.03 eV, or once they are under 0.35 eV/Å and two steps have gained under 0.03 eV.", "check_against_measurements": {"summary": "This method failed its comparison with measurements on such contacts. Against 47 published barriers of cleanly laid contacts on III–V crystals, nearly all pure metals and two on an antimony-covered face, it was 0.30 eV off (root mean square), and 0.19 eV too low on average. The difference between two contacts on one crystal was 0.22 eV off, which is worse than the 0.17 eV of predicting none, though the difference between two semiconductors under one metal did beat that. These compounds, the ordered alloys and interface energies are unchecked. So these values are this method's, and aren't known to be a real contact's.", "properties": {}}, "notes": ["with one cell, the barrier is that of the arrangement found, and another search could give a different one", "every interface is clean and at 0 K; the search lets the outer 3 to 4 Å of each crystal mix, which for a reactive metal can take up most or all of the contact, as that may be only 11 Å thick", "the search is short and can miss the lowest arrangement, and the barriers have no image lowering or band bending", "the k-mesh is shifted to leave out the zone's centre, so states at a band's very edge aren't sampled; a negative barrier means that the Fermi level lies in the band, and its size is rough", "VASP supplied the band edges' small steps from the k-mesh to the true extrema, and the spin–orbit shift"], "electron_barrier_eV": 0.51, "hole_barrier_eV": 0.03, "hse06_band_gap_eV": 0.54, "interface_energy_J_per_m2": 0.9, "interface_energy_with_no_reservoir_J_per_m2": 1.58, "values_are": "means over the cells", "cells_without_a_result": 0, "barrier_standard_error_eV": 0.14, "barrier_standard_error_is": "from the 0.14 eV by which such a contact's cells usually scatter", "chemical_potentials_against_the_elements_eV": {"Ga": -0.23, "Sb": -0.23, "Zr": -1.61, "Ir": -0.54}, "cells": [{"contact_face": "(100)", "contact_strains_percent": [-1.9, -1.9], "area_angstrom2": 75.2, "formula": "Ga35Ir49Sb37Zr20", "electron_barrier_eV": 0.51, "hole_barrier_eV": 0.03, "interface_energy_J_per_m2": 0.9, "rough_electron_barriers_at_the_semiconductors_upper_and_lower_faces_from_the_field_in_its_middle_eV": [0.59, 0.42], "k_mesh": [4, 4, 1], "largest_force_eV_per_angstrom": 0.066, "relaxation_settled": true, "thickest_mixed_layer_angstrom": 0.7, "contact_atoms": 69, "contact_atoms_over_3.6_angstrom_from_the_semiconductors": 45, "structure_from_the_learned_potential": {"lattice_angstrom": [[8.672, 0.0, 0.0], [0.0, 8.672, 0.0], [-2.193, 3.704, 41.355]], "species": ["Ir", "Ir", "Ir", "Ir", "Ir", "Ir", "Ir", "Ir", "Ir", "Ir", "Ir", "Ir", "Zr", "Zr", "Zr", "Zr", "Zr", "Ir", "Ir", "Ir", "Sb", "Sb", "Ga", "Sb", "Ga", "Sb", "Ga", "Ga", "Sb", "Sb", "Sb", "Sb", "Ga", "Ga", "Ga", "Ga", "Sb", "Sb", "Sb", "Sb", "Ga", "Ga", "Ga", "Ga", "Sb", "Sb", "Sb", "Sb", "Ga", "Ga", "Ga", "Ga", "Sb", "Sb", "Sb", "Sb", "Ga", "Ga", "Ga", "Ga", "Sb", "Sb", "Sb", "Sb", "Ga", "Ga", "Ga", "Ga", "Sb", "Sb", "Sb", "Sb", "Ga", "Ga", "Ga", "Ga", "Sb", "Sb", "Sb", "Sb", "Ga", "Ga", "Ga", "Ga", "Sb", "Sb", "Ga", "Sb", "Sb", "Ga", "Sb", "Ir", "Zr", "Ir", "Ir", "Ir", "Zr", "Zr", "Zr", "Zr", "Ga", "Ir", "Ir", "Ir", "Ir", "Ir", "Ir", "Ir", "Ir", "Ir", "Ir", "Zr", "Zr", "Zr", "Zr", "Zr", "Ir", "Ir", "Ir", "Ir", "Ir", "Ir", "Ir", "Ir", "Ir", "Ir", "Ir", "Ir", "Ir", "Ir", "Ir", "Zr", "Zr", "Zr", "Zr", "Zr", "Ir", "Ir", "Ir", "Ir", "Ir"], "cartesian_positions_angstrom": [[0.505, 4.764, -16.97], [7.452, 8.274, -16.933], [6.555, 5.631, -16.928], [3.112, 3.929, -16.924], [1.404, 7.384, -16.919], [8.289, 2.165, -16.92], [2.223, 1.273, -16.915], [4.846, 0.436, -16.9], [5.7, 3.055, -16.888], [3.975, 6.513, -16.869], [8.323, 6.492, -15.093], [1.336, 3.04, -15.032], [3.884, 2.154, -14.992], [5.81, 7.414, -14.962], [2.179, 5.603, -14.927], [7.472, 3.951, -14.918], [0.502, 0.408, -14.887], [4.828, 4.767, -14.874], [6.551, 1.347, -14.868], [3.14, 8.22, -14.802], [4.123, 6.43, -12.812], [5.491, 3.066, -12.819], [2.6, 0.687, -12.648], [8.503, 6.754, -12.577], [7.333, 0.714, -12.577], [0.752, 2.736, -12.53], [2.042, 6.254, -11.1], [6.312, 6.498, -11.063], [2.261, 8.66, -10.029], [6.501, 0.234, -10.02], [6.417, 4.117, -9.981], [2.107, 3.936, -9.954], [0.012, 0.047, -8.509], [8.634, 4.315, -8.452], [4.296, 4.317, -8.442], [4.348, 0.076, -8.425], [4.344, 6.523, -6.932], [4.33, 2.197, -6.856], [0.004, 6.525, -6.949], [-0.004, 2.166, -6.888], [6.504, 2.168, -5.366], [6.504, 6.504, -5.366], [2.168, 2.168, -5.366], [2.168, 6.504, -5.366], [6.504, 4.336, -3.833], [6.504, 8.672, -3.833], [2.168, 4.336, -3.833], [2.168, 8.672, -3.833], [0.0, 0.0, -2.3], [0.0, 4.336, -2.3], [4.336, 0.0, -2.3], [4.336, 4.336, -2.3], [0.0, 2.168, -0.766], [0.0, 6.504, -0.766], [4.336, 2.168, -0.766], [4.336, 6.504, -0.766], [2.168, 6.504, 0.766], [2.168, 2.168, 0.766], [6.504, 6.504, 0.766], [6.504, 2.168, 0.766], [2.168, 8.672, 2.3], [2.168, 4.336, 2.3], [6.504, 8.672, 2.3], [6.504, 4.336, 2.3], [4.336, 4.336, 3.833], [4.336, 0.0, 3.833], [0.0, 4.336, 3.833], [0.0, 0.0, 3.833], [4.336, 6.504, 5.366], [4.336, 2.168, 5.366], [0.0, 6.504, 5.366], [0.0, 2.168, 5.366], [6.465, 2.135, 6.959], [6.582, 6.513, 6.983], [2.201, 2.174, 6.862], [2.108, 6.495, 6.861], [2.12, 0.006, 8.364], [2.168, 4.331, 8.38], [6.531, 4.302, 8.521], [6.605, 0.016, 8.615], [4.282, 7.777, 9.608], [4.319, 5.252, 9.744], [0.088, 3.763, 9.956], [0.188, 0.945, 10.041], [3.783, 0.372, 11.984], [3.207, 4.454, 12.098], [1.469, 2.089, 12.104], [0.731, 7.567, 12.2], [6.174, 5.907, 12.259], [0.196, 4.691, 12.26], [6.32, 1.696, 12.354], [2.611, 8.475, 14.336], [3.526, 2.428, 14.339], [0.891, 3.252, 14.346], [7.859, 6.713, 14.363], [4.428, 5.037, 14.38], [5.244, 7.642, 14.386], [-0.01, 0.692, 14.404], [6.964, 4.082, 14.417], [1.826, 5.859, 14.427], [6.103, 1.536, 14.977], [1.782, 1.534, 16.343], [2.65, 4.12, 16.344], [0.916, 7.614, 16.35], [6.13, 5.876, 16.361], [0.04, 5.01, 16.362], [3.528, 6.746, 16.362], [4.309, 0.644, 16.387], [7.016, 8.41, 16.398], [5.206, 3.326, 16.415], [7.903, 2.432, 16.426], [3.501, 2.404, 18.423], [0.058, 0.666, 18.42], [5.248, 7.604, 18.42], [1.777, 5.876, 18.396], [6.98, 4.154, 18.424], [6.114, 1.534, 18.366], [2.641, 8.466, 18.395], [7.86, 6.734, 18.405], [4.368, 5.018, 18.394], [0.921, 3.279, 18.392], [5.244, 3.273, 20.405], [1.781, 1.539, 20.41], [6.983, 8.477, 20.408], [3.505, 6.746, 20.411], [0.054, 5.003, 20.411], [4.385, 0.675, 20.41], [0.911, 7.602, 20.416], [6.113, 5.876, 20.412], [2.65, 4.146, 20.412], [7.852, 2.404, 20.406], [3.509, 2.407, 22.411], [0.05, 0.679, 22.402], [5.238, 7.605, 22.4], [1.78, 5.879, 22.419], [6.983, 4.142, 22.389], [6.114, 1.542, 22.428], [2.641, 8.48, 22.42], [7.851, 6.732, 22.428], [4.371, 5.01, 22.427], [0.92, 3.274, 22.427]]}, "structure_relaxed_in_r2scan": {"lattice_angstrom": [[8.672, 0.0, 0.0], [0.0, 8.672, 0.0], [-2.192, 3.71, 41.368]], "species": ["Ir", "Ir", "Ir", "Ir", "Ir", "Ir", "Ir", "Ir", "Ir", "Ir", "Ir", "Ir", "Zr", "Zr", "Zr", "Zr", "Zr", "Ir", "Ir", "Ir", "Sb", "Sb", "Ga", "Sb", "Ga", "Sb", "Ga", "Ga", "Sb", "Sb", "Sb", "Sb", "Ga", "Ga", "Ga", "Ga", "Sb", "Sb", "Sb", "Sb", "Ga", "Ga", "Ga", "Ga", "Sb", "Sb", "Sb", "Sb", "Ga", "Ga", "Ga", "Ga", "Sb", "Sb", "Sb", "Sb", "Ga", "Ga", "Ga", "Ga", "Sb", "Sb", "Sb", "Sb", "Ga", "Ga", "Ga", "Ga", "Sb", "Sb", "Sb", "Sb", "Ga", "Ga", "Ga", "Ga", "Sb", "Sb", "Sb", "Sb", "Ga", "Ga", "Ga", "Ga", "Sb", "Sb", "Ga", "Sb", "Sb", "Ga", "Sb", "Ir", "Zr", "Ir", "Ir", "Ir", "Zr", "Zr", "Zr", "Zr", "Ga", "Ir", "Ir", "Ir", "Ir", "Ir", "Ir", "Ir", "Ir", "Ir", "Ir", "Zr", "Zr", "Zr", "Zr", "Zr", "Ir", "Ir", "Ir", "Ir", "Ir", "Ir", "Ir", "Ir", "Ir", "Ir", "Ir", "Ir", "Ir", "Ir", "Ir", "Zr", "Zr", "Zr", "Zr", "Zr", "Ir", "Ir", "Ir", "Ir", "Ir"], "cartesian_positions_angstrom": [[0.512, 4.749, -16.955], [7.451, 8.264, -16.921], [6.552, 5.635, -16.921], [3.105, 3.913, -16.922], [1.393, 7.36, -16.914], [8.279, 2.153, -16.912], [2.212, 1.257, -16.903], [4.845, 0.42, -16.9], [5.695, 3.048, -16.893], [3.974, 6.495, -16.858], [8.314, 6.48, -15.085], [1.338, 3.027, -15.019], [3.872, 2.131, -15.013], [5.806, 7.422, -14.956], [2.174, 5.59, -14.923], [7.462, 3.951, -14.93], [0.492, 0.391, -14.888], [4.836, 4.746, -14.87], [6.538, 1.352, -14.863], [3.124, 8.212, -14.819], [4.126, 6.413, -12.821], [5.397, 3.026, -12.807], [2.616, 0.721, -12.685], [8.517, 6.744, -12.587], [7.303, 0.695, -12.593], [0.616, 2.757, -12.58], [2.054, 6.234, -11.078], [6.312, 6.491, -11.052], [2.27, 8.679, -10.059], [6.507, 0.24, -10.027], [6.451, 4.115, -9.95], [2.146, 3.901, -9.945], [0.029, 0.057, -8.52], [8.68, 4.329, -8.441], [4.299, 4.334, -8.426], [4.348, 0.089, -8.427], [4.345, 6.538, -6.933], [4.332, 2.206, -6.856], [0.01, 6.54, -6.951], [-0.004, 2.169, -6.892], [6.504, 2.168, -5.366], [6.504, 6.504, -5.366], [2.168, 2.168, -5.366], [2.168, 6.504, -5.366], [6.504, 4.336, -3.833], [6.504, 8.672, -3.833], [2.168, 4.336, -3.833], [2.168, 8.672, -3.833], [0.0, 0.0, -2.3], [0.0, 4.336, -2.3], [4.336, 0.0, -2.3], [4.336, 4.336, -2.3], [0.0, 2.168, -0.766], [0.0, 6.504, -0.766], [4.336, 2.168, -0.766], [4.336, 6.504, -0.766], [2.168, 6.504, 0.766], [2.168, 2.168, 0.766], [6.504, 6.504, 0.766], [6.504, 2.168, 0.766], [2.168, 8.672, 2.3], [2.168, 4.336, 2.3], [6.504, 8.672, 2.3], [6.504, 4.336, 2.3], [4.336, 4.336, 3.833], [4.336, 0.0, 3.833], [0.0, 4.336, 3.833], [0.0, 0.0, 3.833], [4.336, 6.504, 5.366], [4.336, 2.168, 5.366], [0.0, 6.504, 5.366], [0.0, 2.168, 5.366], [6.477, 2.134, 6.95], [6.584, 6.516, 6.981], [2.194, 2.17, 6.856], [2.107, 6.508, 6.863], [2.134, 0.017, 8.372], [2.156, 4.334, 8.369], [6.511, 4.295, 8.518], [6.616, 0.028, 8.612], [4.292, 7.774, 9.611], [4.291, 5.256, 9.714], [0.071, 3.855, 9.956], [0.208, 0.843, 10.104], [3.834, 0.35, 11.996], [3.235, 4.435, 12.094], [1.472, 2.055, 12.164], [0.737, 7.539, 12.22], [6.169, 5.914, 12.274], [0.17, 4.658, 12.286], [6.335, 1.732, 12.341], [2.602, 8.477, 14.306], [3.516, 2.424, 14.356], [0.875, 3.265, 14.343], [7.86, 6.732, 14.359], [4.427, 5.024, 14.359], [5.24, 7.637, 14.397], [-0.011, 0.692, 14.414], [6.964, 4.098, 14.445], [1.834, 5.848, 14.418], [6.1, 1.541, 14.969], [1.78, 1.535, 16.33], [2.639, 4.118, 16.34], [0.923, 7.614, 16.333], [6.124, 5.876, 16.35], [0.042, 5.024, 16.366], [3.528, 6.741, 16.35], [4.315, 0.652, 16.395], [7.007, 8.416, 16.41], [5.203, 3.324, 16.423], [7.9, 2.429, 16.436], [3.499, 2.404, 18.431], [0.062, 0.662, 18.426], [5.246, 7.599, 18.431], [1.774, 5.878, 18.407], [6.983, 4.154, 18.434], [6.116, 1.532, 18.353], [2.64, 8.468, 18.396], [7.855, 6.733, 18.413], [4.365, 5.021, 18.402], [0.92, 3.281, 18.404], [5.246, 3.268, 20.42], [1.782, 1.54, 20.418], [6.981, 8.481, 20.423], [3.505, 6.741, 20.42], [0.054, 5.005, 20.421], [4.382, 0.672, 20.419], [0.91, 7.605, 20.417], [6.108, 5.874, 20.415], [2.646, 4.145, 20.414], [7.842, 2.397, 20.417], [3.505, 2.41, 22.423], [0.054, 0.674, 22.413], [5.235, 7.606, 22.416], [1.778, 5.874, 22.434], [6.987, 4.139, 22.407], [6.113, 1.539, 22.426], [2.641, 8.482, 22.43], [7.844, 6.733, 22.424], [4.376, 5.014, 22.429], [0.919, 3.272, 22.434]]}}], "notes_on_the_results": {"notes": ["the search could add or remove atoms at the chemical potentials given, as if from a reservoir, and the interface energy includes what that gained; had the two crystals been their only source, with pure elements left over, the same cells would give 1.58 J/m², or less if those elements reacted in turn", "the calculated gap is 0.2 to 0.4 eV narrower than the measured one"]}, "run_times": ["structure search with the learned potential PET-MAD (141 atoms): 919 s on 16 vCPUs (AMD EPYC).", "r²SCAN relaxation in our DFT code (141 atoms): 155 s on 16 vCPUs (AMD EPYC).", "r²SCAN single point in our DFT code (141 atoms): 560 s on 60 vCPUs (AMD EPYC)."]}